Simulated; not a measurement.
{"material": "amorphous SiO₂/largely crystalline HfO₂ with an oxide layer of 50% Tc and 50% Y, at 3.6×10¹⁴ cations/cm²", "family": "thinner and thicker dipole layers between amorphous silica and largely crystalline hafnia", "design": {"dopant": "Tc", "codopant": "Y", "share": 50, "cations": 4}, "added_cations_1e14_per_cm2": {"Tc": 1.81, "Y": 1.81}, "method": "Learned potentials made this structure. NEP89 quenched the two films, and PET-MAD relaxed them, and then, with every mass set to 25 u, melted the middle of the stack at 5000 K, held it at 3200 K for 4.5 ps, cooled it to 1400 K in 9 ps and then to 100 K, and relaxed it. r²SCAN at 500 eV (PAW, Γ point, dipole correction) then relaxed it for up to 12 steps, towards 0.12 eV/Å. Atoms tagged 0 stayed where the potentials put them, and those tagged 2 moved as one body. The undoped stacks' and crystalline oxides' values were calculated beforehand in the DFT code, with the same PAW files. A threshold shift is the vacuum step of a blank, which is the same stack with a layer of HfO₂, less this stack's. In trials with Tc alone, at eight cations a cell, no chain of bonds joined the silica to the hafnia in 8 of 11 cells. The shift of such a cell is that of two separate faces with the oxide between them, and not of a bonded gate stack. The blank's layer has as many cations as this one. What HSE06 adds to the blank is taken from a blank with eight. No cell was tested for whether bonds still join the silica to the hafnia.", "check_against_measurements": "At this dose the method failed its check. With La, Al and Y, mean shifts from the blank were 0.165 V off, where predicting no shift gives 0.166, though the three came out in the measured order. From the stack with no layer, which wasn't the check's zero, they were 0.05 V off. The measured values were interpolated or scaled from other doses, and the other elements and quantities are unchecked at this one. No measured shift was compared for Tc. Measured with Y alone, in other stacks: −0.14 V for 0.1 nm of its oxide, and −0.22 V for 0.7 nm (Zheng et al., IEEE Transactions on Electron Devices, 2022).", "limits": "There is no silicon channel, gate metal or fixed charge, and the layer was put at the interface by hand. The potentials have no explicit long-range electrostatics. PET-MAD's energies favour large dipoles more than r²SCAN's do, so it probably exaggerates differences between layers. The slab's free faces can set its gap. The melt's height is fixed by an assumed volume for each oxide, which the added thickness mostly repeats.", "note": "This is one small glass. Its step scatters from glass to glass by 0.6 to 1.2 V, depending on the layer, so only the mean of many is a prediction. A state's shares are as the DFT code divides it among the atoms, and another division would give other shares.", "zero_of_the_shifts": "The blank only adds HfO₂ to HfO₂, which should shift nothing, yet its vacuum step lies 0.21 ± 0.05 V from that of the stack with no layer, for an unknown cause. So the zero of these shifts is unsure by about that much, and those from the blank were mostly more negative than the measured ones.", "threshold_shift_of_all_cells_V": {"mean": -0.266, "standard_error": 0.083, "cells": 114, "mean_from_the_stack_with_no_layer": -0.044}, "r2SCAN": {"vacuum_step_hafnia_less_silica_eV": -0.342, "slab_gap_eV": 1.675, "highest_filled_state_shares": {"O": 0.95, "Si": 0.0, "Hf": 0.05, "Y": 0.0, "Tc": 0.0}, "lowest_empty_state_shares": {"O": 0.5, "Si": 0.01, "Hf": 0.01, "Y": 0.0, "Tc": 0.48}, "threshold_shift_V": -0.778, "largest_force_left_eV_per_angstrom": 0.26, "dopants": {"Tc": {"effective_coordination_number": 3.86, "oxygen_bond_angstrom": 1.709, "share_of_its_oxygens_on_Si": 0.12, "share_of_its_oxygens_on_Hf": 0.25}, "Y": {"effective_coordination_number": 5.43, "oxygen_bond_angstrom": 2.283, "share_of_its_oxygens_on_Si": 0.1, "share_of_its_oxygens_on_Hf": 0.8}}, "Si_O_Si_bridges": 46, "oxygens_on_one_Si": 4, "O_O_bonds": 0}, "HSE06_on_that_structure": {"vacuum_step_hafnia_less_silica_eV": -0.336, "slab_gap_eV": 2.653}, "structure_from_the_learned_potentials": {"cell_angstrom": [10.5, 10.5, 29.0], "elements": "O O O O Si O O Si O O O Si O O Si O O Si O O O O O O O O O O Si O Si O Si O O Si O Si O O O O Si O Si O O Si O O Si Si Si O O Si O O O O O Si Si O Si Si O Si Si Si O O O O O O O O O O O Hf Hf O Hf Hf O O O O O O O O O O O O O Hf O Hf O Hf O O O Hf O O O O Hf O O O O O Hf O Hf O Hf Hf Hf Hf Hf Hf Hf Hf O O O Hf Hf O O Hf O O O Hf O Hf O O O O O O O O Y Y Tc O Tc O", "tags": "10111101010011110011001101001001100010001001010101010111000000010100100111211111222121211122212122222212121112221111221211211111212212222222111211111111111111", "positions_angstrom": [[1.218, 0.972, 10.661], [8.316, 8.392, 5.651], [4.94, 4.0, 11.891], [5.295, 0.771, 15.513], [4.992, 2.314, 15.09], [8.345, 4.66, 12.241], [6.318, 6.711, 5.472], [4.892, 2.38, 12.169], [1.421, 1.264, 5.726], [6.782, 0.625, 10.267], [6.534, 1.057, 6.151], [5.37, 5.598, 6.164], [4.801, 9.328, 10.519], [4.356, 5.095, 9.745], [8.768, 8.898, 11.659], [10.46, 3.463, 12.894], [9.181, 1.003, 5.792], [1.27, 0.757, 9.023], [7.928, 10.07, 12.417], [8.746, 1.927, 11.668], [0.269, 9.429, 5.927], [5.67, 9.144, 5.959], [8.416, 7.461, 12.351], [3.337, 7.467, 9.324], [2.613, 5.385, 7.767], [6.5, 6.032, 11.118], [7.86, 4.992, 8.328], [8.038, 2.604, 7.509], [4.993, 5.452, 11.182], [3.978, 0.631, 5.927], [2.709, 4.539, 6.383], [9.035, 6.191, 10.234], [3.695, 8.153, 10.76], [3.137, 3.019, 6.68], [5.168, 0.045, 8.224], [8.206, 8.943, 8.551], [1.209, 9.575, 9.289], [0.126, 0.5, 6.31], [1.202, 4.577, 5.791], [2.591, 0.856, 8.096], [4.161, 2.247, 13.61], [9.595, 8.329, 7.973], [6.825, 8.054, 6.234], [4.172, 6.84, 11.685], [2.78, 1.459, 6.595], [4.452, 1.489, 10.794], [8.992, 4.563, 5.989], [8.053, 6.102, 11.527], [10.44, 6.802, 5.998], [6.364, 1.787, 12.538], [10.389, 5.257, 6.471], [1.17, 9.736, 10.883], [3.793, 6.082, 8.608], [10.349, 9.272, 11.697], [9.672, 3.724, 10.165], [7.452, 0.965, 11.713], [3.939, 5.173, 5.495], [8.042, 10.459, 7.986], [7.034, 8.044, 7.862], [0.086, 0.824, 7.922], [4.993, 6.322, 7.565], [9.786, 8.22, 6.357], [7.77, 4.099, 6.979], [8.224, 8.86, 10.141], [9.235, 4.966, 9.198], [5.229, 0.28, 9.886], [6.305, 4.276, 6.32], [5.329, 0.082, 6.601], [9.298, 3.43, 11.724], [7.97, 1.132, 6.874], [10.423, 5.112, 8.106], [2.436, 8.907, 11.49], [7.381, 1.7, 17.86], [1.808, 3.452, 19.586], [5.66, 6.985, 23.474], [9.799, 6.988, 19.791], [2.071, 6.83, 13.511], [9.859, 1.676, 17.917], [4.542, 10.345, 19.9], [3.151, 7.044, 16.02], [8.422, 1.734, 21.711], [1.702, 8.731, 23.1], [4.288, 10.482, 22.001], [9.89, 5.762, 14.658], [9.536, 3.484, 22.0], [5.981, 5.205, 19.379], [5.7, 5.228, 21.518], [1.441, 4.08, 15.235], [6.469, 6.919, 15.863], [7.098, 10.445, 19.711], [8.102, 6.98, 23.526], [2.85, 10.482, 23.524], [3.173, 5.232, 21.712], [2.127, 1.667, 17.812], [0.409, 6.984, 23.472], [4.559, 3.582, 19.775], [5.66, 3.481, 23.475], [0.452, 8.73, 21.515], [2.85, 3.481, 23.528], [1.702, 5.231, 23.1], [8.101, 10.481, 23.524], [6.954, 8.73, 23.101], [2.127, 8.757, 17.927], [1.702, 1.729, 23.1], [4.529, 7.023, 19.81], [0.45, 5.232, 21.514], [9.793, 10.463, 19.898], [0.612, 8.689, 19.381], [2.189, 5.221, 17.897], [3.173, 1.733, 21.711], [8.424, 8.731, 21.711], [8.422, 5.233, 21.71], [8.622, 3.389, 18.14], [9.792, 8.866, 17.833], [1.792, 6.965, 19.659], [9.806, 5.116, 17.84], [8.101, 3.483, 23.528], [5.7, 1.724, 21.518], [3.196, 6.987, 18.222], [0.45, 1.723, 21.516], [3.305, 3.389, 18.079], [7.019, 6.977, 19.293], [6.953, 1.73, 23.102], [5.953, 8.751, 19.354], [3.232, 10.5, 18.343], [0.661, 5.223, 19.356], [6.03, 1.742, 19.422], [0.73, 1.739, 19.401], [4.287, 3.483, 22.004], [8.579, 0.028, 18.279], [2.85, 6.981, 23.525], [5.701, 8.729, 21.517], [1.804, 10.49, 19.739], [9.538, 10.482, 21.999], [6.953, 5.231, 23.102], [3.173, 8.732, 21.711], [0.41, 3.484, 23.47], [4.288, 6.984, 22.001], [5.66, 10.483, 23.474], [0.409, 10.482, 23.472], [4.569, 1.628, 18.125], [5.788, 5.026, 16.025], [7.237, 9.098, 17.543], [9.538, 6.982, 21.999], [9.787, 3.451, 19.845], [7.209, 4.84, 17.493], [4.545, 5.582, 14.214], [9.347, 3.29, 15.67], [4.125, 3.32, 16.129], [4.697, 5.348, 17.768], [7.139, 3.519, 19.633], [4.626, 8.845, 17.742], [5.79, 9.143, 15.89], [8.493, 6.988, 17.709], [10.387, 4.155, 14.625], [6.276, 3.363, 14.994], [3.521, 6.982, 14.339], [4.374, 8.47, 14.061]]}, "structure_after_r2SCAN": {"cell_angstrom": [10.5, 10.5, 29.0], "elements": "O O O O Si O O Si O O O Si O O Si O O Si O O O O O O O O O O Si O Si O Si O O Si O Si O O O O Si O Si O O Si O O Si Si Si O O Si O O O O O Si Si O Si Si O Si Si Si O O O O O O O O O O O Hf Hf O Hf Hf O O O O O O O O O O O O O Hf O Hf O Hf O O O Hf O O O O Hf O O O O O Hf O Hf O Hf Hf Hf Hf Hf Hf Hf Hf O O O Hf Hf O O Hf O O O Hf O Hf O O O O O O O O Y Y Tc O Tc O", "tags": "10111101010011110011001101001001100010001001010101010111000000010100100111211111222121211122212122222212121112221111221211211111212212222222111211111111111111", "positions_angstrom": [[1.213, 0.978, 10.656], [8.316, 8.392, 5.651], [4.899, 3.986, 11.868], [4.858, 0.48, 15.167], [4.567, 2.041, 14.846], [8.332, 4.668, 12.233], [6.318, 6.711, 5.472], [4.764, 2.349, 12.034], [1.421, 1.264, 5.726], [6.739, 0.573, 10.242], [6.534, 1.057, 6.151], [5.37, 5.598, 6.164], [4.756, 9.325, 10.516], [4.365, 5.087, 9.724], [8.743, 8.914, 11.662], [10.364, 3.329, 12.893], [9.181, 1.003, 5.792], [1.27, 0.757, 9.023], [7.881, 10.077, 12.406], [8.605, 1.948, 11.598], [0.269, 9.429, 5.927], [5.67, 9.144, 5.959], [8.401, 7.47, 12.345], [3.314, 7.464, 9.305], [2.613, 5.385, 7.767], [6.478, 6.029, 11.131], [7.86, 4.992, 8.328], [8.038, 2.604, 7.509], [4.968, 5.448, 11.175], [3.978, 0.631, 5.927], [2.709, 4.539, 6.383], [9.015, 6.192, 10.228], [3.659, 8.141, 10.748], [3.137, 3.019, 6.68], [5.168, 0.045, 8.224], [8.206, 8.943, 8.551], [1.191, 9.578, 9.286], [0.126, 0.5, 6.31], [1.202, 4.577, 5.791], [2.591, 0.856, 8.096], [3.836, 2.075, 13.314], [9.595, 8.329, 7.973], [6.825, 8.054, 6.234], [4.142, 6.83, 11.656], [2.78, 1.459, 6.595], [4.392, 1.514, 10.619], [8.992, 4.563, 5.989], [8.035, 6.112, 11.523], [10.44, 6.802, 5.998], [6.207, 1.724, 12.474], [10.389, 5.257, 6.471], [1.147, 9.748, 10.883], [3.793, 6.082, 8.608], [10.32, 9.308, 11.698], [9.676, 3.727, 10.164], [7.354, 0.947, 11.694], [3.939, 5.173, 5.495], [8.042, 10.459, 7.986], [7.034, 8.044, 7.862], [0.086, 0.824, 7.922], [4.993, 6.322, 7.565], [9.786, 8.22, 6.357], [7.77, 4.099, 6.979], [8.225, 8.856, 10.137], [9.235, 4.966, 9.198], [5.191, 0.262, 9.855], [6.305, 4.276, 6.32], [5.329, 0.082, 6.601], [9.233, 3.411, 11.696], [7.97, 1.132, 6.874], [10.423, 5.112, 8.106], [2.4, 8.897, 11.472], [6.732, 1.388, 17.524], [1.167, 3.068, 19.241], [5.006, 6.638, 23.12], [9.163, 6.642, 19.42], [1.517, 6.52, 12.955], [9.211, 1.354, 17.554], [3.884, 9.961, 19.545], [1.948, 6.624, 15.677], [7.769, 1.387, 21.357], [1.049, 8.384, 22.746], [3.635, 10.135, 21.647], [9.786, 5.512, 14.723], [8.883, 3.137, 21.647], [5.324, 4.91, 19.03], [5.047, 4.881, 21.164], [0.931, 3.434, 15.461], [6.015, 6.641, 15.434], [6.449, 10.126, 19.37], [7.448, 6.633, 23.172], [2.196, 10.134, 23.17], [2.52, 4.885, 21.358], [1.473, 1.285, 17.45], [-0.244, 6.636, 23.118], [3.916, 3.269, 19.353], [5.006, 3.134, 23.122], [-0.201, 8.383, 21.161], [2.197, 3.134, 23.174], [1.048, 4.884, 22.746], [7.448, 10.134, 23.17], [6.301, 8.383, 22.747], [1.479, 8.414, 17.579], [1.049, 1.382, 22.746], [3.882, 6.686, 19.474], [-0.203, 4.885, 21.16], [9.149, 10.137, 19.544], [-0.028, 8.349, 19.035], [1.627, 4.856, 17.625], [2.52, 1.386, 21.358], [7.771, 8.384, 21.357], [7.768, 4.885, 21.356], [7.97, 3.064, 17.841], [9.165, 8.555, 17.489], [1.155, 6.63, 19.318], [9.235, 4.741, 17.49], [7.448, 3.136, 23.174], [5.047, 1.376, 21.164], [2.558, 6.658, 17.883], [-0.204, 1.376, 21.162], [2.64, 2.977, 17.703], [6.384, 6.662, 18.988], [6.3, 1.383, 22.748], [5.312, 8.417, 19.02], [2.58, 10.126, 18.001], [0.06, 4.861, 19.024], [5.384, 1.424, 19.073], [0.076, 1.377, 19.051], [3.634, 3.136, 21.65], [7.934, -0.293, 17.944], [2.197, 6.634, 23.172], [5.048, 8.382, 21.164], [1.161, 10.138, 19.398], [8.885, 10.135, 21.645], [6.3, 4.884, 22.748], [2.52, 8.384, 21.357], [-0.244, 3.136, 23.116], [3.635, 6.636, 21.647], [5.007, 10.136, 23.12], [-0.244, 10.135, 23.118], [3.918, 1.241, 17.784], [5.282, 4.812, 15.712], [6.609, 8.748, 17.249], [8.885, 6.635, 21.645], [9.148, 3.1, 19.506], [6.62, 4.589, 17.227], [3.813, 5.356, 14.131], [8.694, 3.051, 15.33], [3.628, 2.98, 15.848], [4.128, 5.223, 17.345], [6.486, 3.2, 19.304], [3.991, 8.462, 17.355], [5.248, 8.832, 15.575], [7.908, 6.661, 17.433], [10.029, 3.85, 14.651], [5.824, 3.114, 14.781], [2.69, 6.678, 14.141], [3.546, 8.187, 14.106]]}, "run_times": ["melt and quench of 2 cells with the learned potential PET-MAD, 64 runs (158 atoms): 2,080 to 5,128 s each on 4 vCPUs (AMD EPYC, Intel Xeon).", "r²SCAN relaxation, 128 runs (158 atoms): 125 to 677 s each on 16 vCPUs (AMD EPYC, Intel Xeon).", "HSE06 single point, 3 runs (158 atoms): 720 to 1,061 s each on 16 vCPUs (AMD EPYC)."]}